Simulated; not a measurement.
{"material": "amorphous Ge₄₄Sb₁₉Se₃₇", "family": "selector and phase-change alloys", "design": {"base": "Ge", "second": "Sb", "second_percent": 19, "third": "Se", "third_percent": 37, "fourth": null, "fourth_percent": 0}, "nominal_atomic_percent": {"Ge": 44.0, "Sb": 19.0, "Se": 37.0}, "method": "One cell of this glass, which learned potentials quenched from the melt and DFT then relaxed. One cell's values scatter about the glass's. The melts were cooled under a load, which was chosen to bring six trial glasses near their measured densities. So fast a quench leaves more disorder than a real glass has, and the composition may really crystallise or unmix. VASP then calculated the cells in r²SCAN+rVV10 at one k-point, without spin. A cell counts as relaxed if no force is over 0.15 eV/Å. A learned potential proposes how the ions follow a strain or a field, and directions in which it slides are pinned. That can leave one cell's modulus a fifth too high. The moduli are Voigt's averages, an upper bound. Neighbours are counted within 0.4 Å of the sum of their covalent radii but not across four-membered rings, and their means are over the atoms. The mean bond length averages each kind of bond's median. The formation energy is from the elements' crystals and molecules, whose runs had their own cutoff and k-meshes, with no correction. The electrons' responses are plain r²SCAN's. The spectrum is of independent electrons on a finer mesh, with the empty bands raised by HSE06's shift. Tauc's line is fitted where α is 100,000 to 400,000 per cm. The index is at 1550 nm, from that spectrum alone. The index leaves out the defects' absorption, below the Tauc gap or under 0.25 eV in r²SCAN. A nearly gapless cell's index can be a fifth from the others'.", "check_against_measurements": {"summary": "Against measurements on chalcogenide films and glasses, this method's mean error, and its root-mean-square error in a change, were: density 3% low and 4% (32 cases, and 1 with no value); Young's modulus 14% low and 20% (32 cases); index 7% high and 11% (18 cases); dielectric constant κ 4% high and 24% (8 cases, and 2 with no value); Tauc gap 22% low and 29% (27 cases). Over amorphous materials of all sorts, they were 1% high and 2% for 50 bond lengths, and 1% high and 13% for 53 coordination numbers. Between like materials the Tauc gap did no better than predicting no change. There were too few cases to judge dielectric constant κ. No formation energy or thermal conductivity was compared.", "properties": {"density": {"bar": "met", "least_change_taken_as_resolved": "10%"}, "Young's modulus": {"bar": "missed, with an error in a change of 20%, against a bar of 13% and 44% for predicting no change", "least_change_taken_as_resolved": "22%"}, "refractive index": {"bar": "missed, with an error in a change of 11%, against a bar of 3.5% and 22% for predicting no change", "least_change_taken_as_resolved": "13%"}, "mean bond length": {"bar": "missed, with an error in a change of 2.7% among films, against a bar of 2% and 22% for predicting no change", "least_change_taken_as_resolved": "4%"}, "mean coordination number": {"bar": "missed, with an error in a change of 13% (15% among films), against a bar of 10% and 69% for predicting no change", "least_change_taken_as_resolved": "17%"}}, "failed": {"Tauc gap, between like materials": "an error in a change of 29%, against a bar of 9% and 24% for predicting no change"}}, "doubts": ["Its gap in r²SCAN is under 0.25 eV on the spectrum's finer mesh, and defect levels often inflate such a cell's ε∞, which here is 14.2."], "atoms_in_the_cell": {"Ge": 45, "Sb": 20, "Se": 38}, "density_g_per_cm3": 5.102, "youngs_modulus_gpa": 31.924, "mean_coordination": 3.107, "mean_bond_length_angstrom": 2.551, "formation_energy_ev_per_atom": -0.036, "refractive_index": 3.973, "tauc_gap_ev": 0.627, "bulk_modulus_gpa": 22.623, "shear_modulus_gpa": 12.62, "electronic_dielectric_constant": 14.158, "hse06_gap_between_levels_at_gamma_ev": 0.763, "failures": [], "structure_from_the_learned_potential": {"cubic_cell_side_angstrom": 14.05, "positions_angstrom": {"Ge": [[13.521, 4.636, 7.501], [8.472, 2.803, 6.992], [6.798, 12.315, 13.027], [9.929, 10.663, 3.516], [4.569, 8.982, 1.066], [0.137, 10.629, 5.268], [4.16, 8.141, 12.786], [11.118, 4.302, 11.635], [3.542, 11.256, 0.815], [9.413, 5.481, 4.368], [2.215, 14.048, 6.757], [6.13, 8.534, 9.488], [5.246, 3.383, 3.76], [2.285, 11.792, 5.713], [11.833, 0.228, 11.46], [11.796, 9.962, 11.253], [10.972, 3.208, 13.853], [3.454, 0.876, 13.436], [12.482, 6.36, 11.093], [6.637, 7.739, 5.991], [0.905, 7.116, 10.958], [7.512, 10.322, 3.259], [0.059, 2.538, 10.563], [3.264, 13.185, 9.056], [0.724, 9.276, 13.618], [5.498, 5.36, 7.729], [6.01, 11.498, 10.78], [0.66, 1.326, 13.677], [1.72, 2.732, 1.822], [13.93, 11.541, 1.97], [12.752, 12.587, 5.24], [10.003, 4.857, 6.875], [3.386, 5.83, 3.01], [9.84, 5.213, 1.86], [11.092, 8.359, 0.705], [10.603, 12.296, 1.915], [4.976, 10.261, 7.255], [9.145, 13.621, 5.543], [6.985, 8.555, 1.561], [2.436, 2.07, 5.263], [10.557, 11.627, 5.647], [11.375, 8.793, 3.1], [8.775, 13.853, 1.743], [6.898, 12.73, 2.866], [13.481, 4.652, 4.172]], "Sb": [[6.423, 13.666, 5.297], [4.03, 5.265, 10.063], [6.015, 6.696, 11.557], [5.205, 13.25, 0.881], [6.597, 2.259, 12.696], [5.389, 4.795, 1.483], [3.596, 4.588, 5.548], [12.697, 13.691, 2.832], [3.636, 10.155, 11.047], [13.491, 9.412, 7.487], [10.68, 10.806, 13.677], [9.949, 1.337, 3.565], [14.014, 9.122, 3.087], [13.595, 0.132, 7.179], [8.284, 2.435, 10.385], [10.608, 9.716, 7.47], [8.639, 0.177, 13.129], [10.916, 11.776, 9.479], [7.429, 2.203, 4.609], [13.741, 11.913, 8.908]], "Se": [[4.734, 0.943, 11.431], [2.171, 6.789, 12.989], [0.771, 5.822, 5.928], [2.08, 12.378, 2.333], [10.626, 7.924, 10.886], [12.086, 4.386, 1.51], [5.739, 12.801, 8.749], [11.913, 3.365, 6.269], [2.42, 7.109, 9.131], [3.673, 3.39, 0.111], [3.693, 1.549, 3.199], [7.849, 10.114, 10.155], [7.578, 6.996, 8.091], [0.553, 3.608, 12.578], [7.465, 9.931, 5.714], [11.728, 2.495, 10.093], [11.039, 7.196, 4.828], [13.379, 11.521, 13.686], [1.156, 3.339, 8.621], [8.975, 4.9, 10.81], [7.117, 6.317, 4.152], [6.546, 2.937, 8.458], [8.773, 3.335, 0.78], [2.678, 11.927, 12.721], [0.311, 2.236, 4.18], [7.771, 10.221, 13.845], [1.263, 5.149, 2.144], [9.511, 0.708, 7.603], [3.249, 8.211, 2.911], [4.343, 7.724, 6.438], [12.162, 6.163, 8.653], [9.468, 6.761, 0.056], [11.991, 1.052, 13.846], [13.114, 7.445, 13.953], [0.3, 9.486, 11.082], [2.599, 10.895, 8.016], [4.38, 11.09, 4.933], [0.35, 0.25, 11.074]]}}, "structure_relaxed_by_dft": {"cubic_cell_side_angstrom": 14.15, "positions_angstrom": {"Ge": [[13.571, 4.834, 7.679], [8.542, 2.884, 6.884], [6.842, 12.303, 13.048], [10.015, 10.756, 3.499], [4.611, 9.097, 1.028], [0.176, 10.836, 5.216], [4.34, 8.186, 12.861], [11.099, 4.33, 11.622], [3.494, 11.324, 0.741], [9.588, 5.594, 4.508], [2.229, 0.09, 6.829], [6.219, 8.457, 9.774], [5.198, 3.544, 3.907], [2.307, 11.981, 5.776], [12.037, 0.104, 11.552], [11.632, 9.856, 11.133], [10.921, 3.242, 13.883], [3.442, 0.773, 13.642], [12.507, 6.523, 11.421], [6.706, 7.762, 6.049], [1.066, 6.741, 10.904], [7.591, 10.355, 3.26], [14.136, 2.637, 10.718], [3.334, 13.372, 9.096], [0.764, 9.131, 13.571], [5.654, 5.228, 7.9], [6.038, 11.592, 10.739], [0.462, 1.365, 13.772], [1.752, 2.741, 1.858], [14.013, 11.731, 1.816], [12.858, 12.787, 5.197], [10.048, 4.975, 7.044], [3.414, 5.919, 3.131], [9.987, 5.175, 2.009], [11.287, 8.391, 0.753], [10.636, 12.402, 1.855], [5.01, 10.331, 7.087], [9.163, 13.728, 5.524], [7.044, 8.683, 1.483], [2.378, 2.217, 5.433], [10.668, 11.775, 5.641], [11.534, 8.917, 3.114], [8.772, 13.949, 1.747], [6.932, 12.767, 2.887], [13.603, 4.683, 4.18]], "Sb": [[6.416, 13.715, 5.336], [4.3, 5.246, 10.28], [6.289, 6.626, 11.846], [5.281, 13.2, 0.838], [6.536, 2.32, 12.7], [5.35, 4.842, 1.547], [3.473, 4.806, 5.779], [12.741, 13.85, 2.756], [3.743, 10.073, 10.995], [13.678, 9.546, 7.439], [10.964, 10.837, 13.747], [9.964, 1.351, 3.544], [0.034, 9.353, 3.014], [13.666, 0.139, 7.257], [8.199, 2.156, 10.374], [10.765, 9.758, 7.403], [8.565, 0.224, 13.242], [10.962, 11.831, 9.399], [7.394, 2.153, 4.584], [13.853, 11.99, 8.984]], "Se": [[4.646, 0.96, 11.564], [2.295, 6.911, 13.091], [0.786, 5.896, 5.984], [2.042, 12.624, 2.153], [10.36, 7.908, 11.165], [12.146, 4.194, 1.569], [5.856, 13.083, 8.836], [11.972, 3.484, 6.53], [2.871, 7.223, 9.327], [3.647, 3.364, 0.211], [3.63, 1.702, 3.336], [7.886, 10.188, 10.16], [7.625, 6.978, 8.183], [0.33, 3.706, 12.776], [7.535, 9.979, 5.726], [11.776, 2.375, 10.235], [11.279, 7.31, 4.848], [13.524, 11.64, 13.612], [1.117, 3.538, 8.828], [8.947, 4.616, 10.584], [7.276, 6.44, 4.156], [6.564, 2.858, 8.365], [8.769, 3.406, 0.873], [2.687, 11.877, 12.693], [0.207, 2.285, 4.424], [7.939, 10.263, 13.853], [1.295, 5.154, 2.28], [9.641, 0.819, 7.519], [3.423, 8.296, 2.981], [4.408, 7.826, 6.444], [12.321, 6.427, 8.824], [9.612, 6.76, 0.22], [11.934, 1.022, 13.891], [13.287, 7.337, 0.112], [14.143, 9.217, 11.082], [2.65, 11.123, 8.059], [4.335, 11.209, 4.828], [0.489, 0.371, 11.228]]}}, "run_times": ["melt and quench on a learned NEP in LAMMPS, and an anneal on PET-MAD-S 1.6, 6 runs (97 to 103 atoms): 822 to 1,546 s each on 4 vCPUs (AMD EPYC, Intel Xeon).", "r²SCAN+rVV10 relaxation in VASP, 6 runs (97 to 103 atoms): 530 to 1,042 s each on 16 vCPUs (AMD EPYC, Intel Xeon).", "r²SCAN response to a field in VASP, with no result, 3 runs: 70 to 5,368 s each on 16 vCPUs (AMD EPYC, Intel Xeon).", "r²SCAN+rVV10 elastic constants in VASP, 5 runs (97 to 103 atoms): 840 to 1,307 s each on 16 vCPUs (AMD EPYC, Intel Xeon).", "HSE06 levels in VASP, 4 runs (97 to 103 atoms): 206 to 257 s each on 16 vCPUs (AMD EPYC).", "r²SCAN optical spectrum in VASP, 4 runs (97 to 103 atoms): 292 to 614 s each on 16 vCPUs (AMD EPYC, Intel Xeon).", "r²SCAN response to a field in VASP (103 atoms): 1,457 s on 16 vCPUs (Intel Xeon).", "r²SCAN+rVV10 force constants in VASP (103 atoms): 703 s on 16 vCPUs (AMD EPYC).", "r²SCAN+rVV10 elastic constants in VASP, with no result: 267 s on 16 vCPUs (AMD EPYC)."]}